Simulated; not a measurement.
{"formula": "Ca2AuGe2Si", "space_group": "Fmmm", "property": "electric field gradients and quadrupole couplings", "method": {"name": "r²SCAN", "program": "dft", "known_error": "These runs use's own PAW data, which differ from the ground state's."}, "notes": ["The gradients are for atoms at rest. Vzz is the tensor's principal value of largest size. A coupling is the size of eQVzz/h, for the isotope's tabulated quadrupole moment Q (Stone, IAEA, INDC(NDS)-0833, 2021). A site's number counts its element's sites in the structure's order.", "Spin–orbit coupling is left out, which can move the gradients at and beside Au. In our tests it moved some heavy elements' by next to nothing, and Bi's in Bi₂Se₃ by over half."], "caution": "Some of these results are doubtful; see the notes after them.", "values": {"sites": {"Ca1": {"Vzz_1e21_V_per_m2": 0.66, "asymmetry": 0.41, "isotope": "43Ca", "quadrupole_coupling_size_MHz": 0.651, "highest_NQR_line_MHz": 0.137}, "Ca2": {"Vzz_1e21_V_per_m2": 0.34, "asymmetry": 0.99, "isotope": "43Ca", "quadrupole_coupling_size_MHz": 0.34, "highest_NQR_line_MHz": 0.065}, "Au": {"Vzz_1e21_V_per_m2": 30.1, "asymmetry": 0.27, "Vzz_axis": "along b", "isotope": "197Au", "quadrupole_coupling_size_MHz": 398, "highest_NQR_line_MHz": 202}, "Ge": {"Vzz_1e21_V_per_m2": 4.56, "asymmetry": 0.13, "isotope": "73Ge", "quadrupole_coupling_size_MHz": 21.6, "highest_NQR_line_MHz": 3.59}, "Si": {"Vzz_1e21_V_per_m2": 2.15, "asymmetry": 0.14}}}, "structure": {"cell": {"a": 8.373, "b": 8.709, "c": 14.559}, "sites": [["Ca", "8f", 0.25, 0.25, 0.25], ["Ca", "8h", 0, 0.2508, 0], ["Au", "8i", 0, 0, 0.3285], ["Ge", "16n", 0.2549, 0, 0.4166], ["Si", "8i", 0, 0, 0.1649]], "relaxed_in": "r²SCAN", "starting_structure": "a guess, made by putting other elements into a known structure and scaling its cell"}, "ground_state": {"method": "r²SCAN", "program": "dft", "energy_above_hull_meV_per_atom": 5, "magnetic_order": "none"}, "notes_on_the_results": {"notes": ["By Löwdin's projections in the DFT code, Au's d orbitals hold 9.59 electrons, and dxy + dx²−y² − (dxz + dyz)/2 − dz² is −0.09, with z along the axis of Vzz. These counts move charge from anions to cations, so they compare only between sites with like neighbours, and to about 0.03 electron. A positive imbalance makes Vzz more positive, but uneven p orbitals, which aren't counted, often outweigh it.", "The gradient at Au is less sure than the known error says. Those of linear gold(I) were 11 to 38% too small, and those of square-planar gold(III) up to 1.9 mm/s off, most of all where the measured one is near zero.", "At Ca1, Ca2, Ge and Si, a coarser mesh of k-points may change the gradient by up to a quarter, or by 0.04 × 10²¹ V/m² where it is small.", "Where the asymmetry is near 1, Vzz's sign and axis say little."]}, "run_times": {"this_property": ["r²SCAN single point with electric field gradients (12 atoms, 768 k-points): 1.9 min on 4 vCPUs (Intel Xeon).", "r²SCAN single point with electric field gradients on a coarser k-mesh as a check (12 atoms, 360 k-points): 58 s on 4 vCPUs (Intel Xeon).", "r²SCAN single point (12 atoms, 360 k-points): 9 s on 16 vCPUs (AMD EPYC).", "Together these used 14 vCPU-minutes."]}}